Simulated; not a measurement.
{"formula": "Ta2VO6", "space_group": "P-31m", "property": "Raman spectrum", "method": {"name": "harmonic modes at Γ, from force constants by displacements in r²SCAN+U, and Raman tensors by perturbation theory in PBEsol, with Placzek's formula for a powder's areas at 532 nm and 300 K, off resonance", "program": "The DFT code, with our own scripts for the modes, their symmetries and their areas", "known_error": "In our tests on 11 magnets with a gap, ten of them with a U, half of 62 measured Raman lines were met within 1.2%, and nine in ten within 3.8%; none of those crystals had an imaginary mode at Γ."}, "notes": ["Strongest means of largest area. Widths aren't calculated, and a narrow line may stand taller.", "At third order the DFT code takes a magnet only in a GGA without a U, whose gap is usually far too narrow, and the response may then be several times too large. So the lines' areas, the permittivity and any longitudinal frequency are unsettled, and nothing that rests on them counts as a value.", "Only a few kinds of bond are examined in naming a mode's motion, so it may also stretch others.", "Scattering by magnons is left out.", "The values leave out spin–orbit coupling.", "The remaining notes are on the crystal's structure and ground state.", "In our tests on oxides, the gap in r²SCAN with a U missed measured ones by 0.5 eV on average, and was about as often too wide as too narrow.", "r²SCAN+U can choose the wrong magnetic order, or give one to a crystal that really has none."], "caution": "Some of these results are doubtful; see the notes after them.", "structure": {"cell": {"a": 5.214, "c": 4.507}, "sites": [["Ta", "2c", "1/3", "2/3", 0], ["V", "1b", 0, 0, 0.5], ["O", "6k", 0.3531, 0, 0.2332]], "relaxed_in": "r²SCAN+U (U = 1 eV on V)", "starting_structure": "a calculated one from the Alexandria database"}, "values": {"lines_allowed_by_symmetry": 6, "strongest_line_cm-1": null, "strongest_line_percent_of_area": null, "strongest_line_efficiency_1e-9_per_cm_per_sr": null, "total_efficiency_1e-9_per_cm_per_sr": null, "lines": [{"frequency_cm-1": 239, "symmetry": "Eg", "area_percent_of_strongest": null, "kinetic_energy_and_motion": "Ta 71%, O 29%"}, {"frequency_cm-1": 285, "symmetry": "Eg", "area_percent_of_strongest": null, "kinetic_energy_and_motion": "O 73%, Ta 27%"}, {"frequency_cm-1": 381, "symmetry": "A1g", "area_percent_of_strongest": null, "kinetic_energy_and_motion": "O 100%"}, {"frequency_cm-1": 524, "symmetry": "Eg", "area_percent_of_strongest": null, "kinetic_energy_and_motion": "O 100%; stretches Ta–O"}, {"frequency_cm-1": 632, "symmetry": "Eg", "area_percent_of_strongest": null, "kinetic_energy_and_motion": "O 98%; stretches Ta–O"}, {"frequency_cm-1": 699, "symmetry": "A1g", "area_percent_of_strongest": null, "kinetic_energy_and_motion": "O 100%; stretches Ta–O"}], "optical_modes_by_where_symmetry_allows_them": {"Raman": "2A1g + 4Eg", "infrared": "3A2u + 4Eu", "neither Raman nor infrared": "A1u + 2A2g"}, "mean_electronic_permittivity_in_PBEsol": null}, "ground_state": {"method": "r²SCAN+U", "program": "dft", "energy_above_hull_meV_per_atom": 88, "magnetic_order": "antiferromagnetic"}, "notes_on_the_results": {"notes": ["By the unsettled areas, the line of largest area, at 699 cm⁻¹ and of symmetry A1g, has an efficiency of 227994 × 10⁻⁹ per cm and steradian, and 69% of the area of all the lines. Together, they have 328527 × 10⁻⁹ per cm and steradian.", "In the vibration at 699 cm⁻¹, with the largest move of an atom taken as 0.1 Å, the first-order changes of length include +0.07 Å for Ta–O (1.99 Å long) and −0.09 Å for V–O (2.20 Å long).", "With a least direct gap of only 0.59 eV in PBEsol, the Raman strengths are rough, and in our test a gap of 1.2 eV gave ZnO the wrong strongest line. They grow fast as a gap narrows, so any error in the gap shows in them, and a laser of 2.33 eV that is near the real gap, or above it, gives other strengths, by resonance.", "An imaginary frequency means that in r²SCAN+U the crystal would distort along that vibration. Moving the atoms along the vibration at 41i cm⁻¹ would lower the space group to P-3.", "An imaginary mode, A2g at 41i cm⁻¹, isn't Raman-active, and so isn't among the lines.", "Its harmonic spectrum, by frozen waves, has a mode of 41i cm⁻¹ at Γ, so the crystal may distort at 0 K, and all of this is for the undistorted structure.", "The remaining notes are on the crystal's structure and ground state.", "The crystal lies 88 meV per atom above another structure of this formula, a measured one (COD 1001151) in space group P4_2/mnm."]}, "run_times": {"this_property": ["r²SCAN+U finite-difference Γ-point phonons with their ground state (18 atoms, 75 k-points, spin-polarised): 2.0 min on 16 vCPUs (AMD EPYC).", "PBEsol single point, 3 runs (18 atoms, spin-polarised): from 4 s (48 k-points) to 10 s (196 k-points) on 4 vCPUs (AMD EPYC), summing to 18 s.", "PBEsol DFPT Raman tensors and χ⁽²⁾ with their ground state (18 atoms, 75 k-points, 144-point k-mesh for the field's response in a reduced basis, spin-polarised): 16 min on 16 vCPUs (AMD EPYC).", "PBEsol single point with band energies, 2 runs (18 atoms, 196 k-points, spin-polarised): 7 s (bands at 73 k-points) and 12 s (bands at 55 k-points) on 16 vCPUs.", "PBEsol single point with band energies (18 atoms, 196 k-points, bands at 12 k-points, spin-polarised): 13 s on 4 vCPUs (AMD EPYC).", "Together these used 5.0 vCPU-hours."]}}